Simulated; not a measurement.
{"material": "amorphous Zn₀.₆Ba₀.₄O₁ on GaN", "family": "amorphous insulators on GaN and silicon carbide", "design": {"channel": "GaN", "host": "Zn", "guest": "Ba", "share": 0.4, "nitrogen": 0}, "what": "one periodic stack of amorphous Zn₀.₆Ba₀.₄O₁ and GaN(0001), with two interfaces", "formula": "Ba24Ga120Zn36H18N120O69", "method": "Quenched from the melt with the learned potential PET-MAD, and partly relaxed in r²SCAN with the channel's inner planes held. The barriers use this stack's line-up, HSE06 edges for the channel, and dielectric-dependent PBE0 edges for the vibrating glass. The channel is two mirrored halves, whose backs are capped with hydrogen and face each other across a gap.", "check_against_measurements": {"summary": "Barriers for holes were compared with 18 photoemission values from three groups, mostly of simple oxides on GaN. A change of insulator within one group's values was 0.63 eV off, against 1.03 eV for predicting no change, but among the metal oxides alone it was hardly better than predicting no change. Barriers for electrons failed the same check (1.6 eV off, no better than no change), and oxynitrides, the interface's own dipole and the other properties are unchecked.", "properties": {"barrier for holes": {"bar": "missed, with an error in a change of 0.63 eV, where 0.5 was allowed and predicting no change gives 1.03", "least_change_taken_as_resolved": "0.65 eV"}}, "failed": {"barrier for electrons": "an error in a change of 1.63 eV, against a bar of 0.50 and 1.60 for predicting no change"}}, "known_limit": "Against 12 measured cases on GaN and SiC, ten of this method's conduction edges were within about 0.8 eV, as often high as low. MgO's was about 3 eV too low, and that of an oxide of Al and Ti 1.5 eV too high. So a change in the barrier for electrons between insulators was no better than predicting none.", "caveats": ["By our own rule, a cell is partly crystallised if its cations' strongest Bragg peak is over half a perfect crystal's. Glassy ones have 0.15 to 0.4 of it, and some lie between.", "The hybrid's gaps of these glasses can miss those of real films by about 2 eV either way. Silica's is 9.9 eV against a measured 8.9 (Afanas'ev and Stesmans, 2000), and MgO's barriers on GaN are 2.3 eV for holes and 0.1 for electrons, against a measured 1.2 and 2.8 (Supardan and colleagues, 2019)."], "against_photoemission": "This very pair wasn't compared. In the check's ZnO on GaN, the barrier for holes is 0.71 eV below one group's measured value. This design may miss by another amount.", "quench_ps": 13.8, "partly_crystallised": false, "strongest_bragg_peak_of_the_cations": 0.17, "barriers_ev": {"electrons": 0.152, "holes": 0.693}, "r2scan_gap_at_one_k_point_ev": 1.791, "largest_force_left_ev_angstrom": 0.194, "structure_from_learned_potential": {"lattice_angstrom": [[9.567, 5.524, 0.0], [-9.567, 5.524, 0.0], [0.0, 0.0, 52.662]], "sites_fractional": [["Ga", 0.0035, 0.5014, 0.5327], ["Ga", 0.1669, 0.8327, 0.5316], ["Ga", 0.9954, 0.0035, 0.5323], ["Ga", 0.1701, 0.3384, 0.5331], ["Ga", 0.3371, 0.6699, 0.5329], ["Ga", 0.3281, 0.1686, 0.5364], ["Ga", 0.5061, 0.5076, 0.533], ["Ga", 0.667, 0.839, 0.533], ["Ga", 0.4967, 0.0041, 0.5325], ["Ga", 0.6662, 0.3351, 0.5262], ["Ga", 0.837, 0.6735, 0.5322], ["Ga", 0.836, 0.1713, 0.5331], ["N", 0.1682, 0.6667, 0.52], ["N", 0.3309, 0.0062, 0.5212], ["N", 0.1662, 0.1695, 0.5214], ["N", 0.3377, 0.5031, 0.5208], ["N", 0.5004, 0.8384, 0.5205], ["N", 0.4968, 0.3332, 0.5216], ["N", 0.6705, 0.6728, 0.5204], ["N", 0.8319, 0.0038, 0.52], ["N", 0.6664, 0.1687, 0.52], ["N", 0.835, 0.5034, 0.5209], ["N", 0.002, 0.8387, 0.5202], ["N", 0.003, 0.336, 0.5205], ["Ga", 0.1675, 0.6667, 0.4833], ["Ga", 0.333, 0.0015, 0.4839], ["Ga", 0.1668, 0.167, 0.4841], ["Ga", 0.3335, 0.5005, 0.4837], ["Ga", 0.5, 0.8336, 0.4836], ["Ga", 0.4968, 0.3327, 0.4833], ["Ga", 0.6671, 0.6679, 0.4835], ["Ga", 0.833, 0.0001, 0.4834], ["Ga", 0.6668, 0.1648, 0.4827], ["Ga", 0.8356, 0.5022, 0.4828], ["Ga", 0.0007, 0.8347, 0.4833], ["Ga", 0.0006, 0.3333, 0.4836], ["N", 0.0, 0.5, 0.4713], ["N", 0.1667, 0.8333, 0.4713], ["N", 0.0, 0.0, 0.4713], ["N", 0.1667, 0.3333, 0.4713], ["N", 0.3333, 0.6667, 0.4713], ["N", 0.3333, 0.1667, 0.4713], ["N", 0.5, 0.5, 0.4713], ["N", 0.6667, 0.8333, 0.4713], ["N", 0.5, 0.0, 0.4713], ["N", 0.6667, 0.3333, 0.4713], ["N", 0.8333, 0.6667, 0.4713], ["N", 0.8333, 0.1667, 0.4713], ["Ga", 0.0, 0.5, 0.4342], ["Ga", 0.1667, 0.8333, 0.4342], ["Ga", 0.0, 0.0, 0.4342], ["Ga", 0.1667, 0.3333, 0.4342], ["Ga", 0.3333, 0.6667, 0.4342], ["Ga", 0.3333, 0.1667, 0.4342], ["Ga", 0.5, 0.5, 0.4342], ["Ga", 0.6667, 0.8333, 0.4342], ["Ga", 0.5, 0.0, 0.4342], ["Ga", 0.6667, 0.3333, 0.4342], ["Ga", 0.8333, 0.6667, 0.4342], ["Ga", 0.8333, 0.1667, 0.4342], ["N", 0.1667, 0.6667, 0.422], ["N", 0.3333, 1.0, 0.422], ["N", 0.1667, 0.1667, 0.422], ["N", 0.3333, 0.5, 0.422], ["N", 0.5, 0.8333, 0.422], ["N", 0.5, 0.3333, 0.422], ["N", 0.6667, 0.6667, 0.422], ["N", 0.8333, 1.0, 0.422], ["N", 0.6667, 0.1667, 0.422], ["N", 0.8333, 0.5, 0.422], ["N", 0.0, 0.8333, 0.422], ["N", 1.0, 0.3333, 0.422], ["Ga", 0.1667, 0.6667, 0.3848], ["Ga", 0.3333, 1.0, 0.3848], ["Ga", 0.1667, 0.1667, 0.3848], ["Ga", 0.3333, 0.5, 0.3848], ["Ga", 0.5, 0.8333, 0.3848], ["Ga", 0.5, 0.3333, 0.3848], ["Ga", 0.6667, 0.6667, 0.3848], ["Ga", 0.8333, 1.0, 0.3848], ["Ga", 0.6667, 0.1667, 0.3848], ["Ga", 0.8333, 0.5, 0.3848], ["Ga", 0.0, 0.8333, 0.3848], ["Ga", 1.0, 0.3333, 0.3848], ["N", 0.0, 0.5, 0.3727], ["N", 0.1667, 0.8333, 0.3727], ["N", 0.0, 0.0, 0.3727], ["N", 0.1667, 0.3333, 0.3727], ["N", 0.3333, 0.6667, 0.3727], ["N", 0.3333, 0.1667, 0.3727], ["N", 0.5, 0.5, 0.3727], ["N", 0.6667, 0.8333, 0.3727], ["N", 0.5, 0.0, 0.3727], ["N", 0.6667, 0.3333, 0.3727], ["N", 0.8333, 0.6667, 0.3727], ["N", 0.8333, 0.1667, 0.3727], ["Ga", 0.0, 0.5, 0.3355], ["Ga", 0.1667, 0.8333, 0.3355], ["Ga", 0.0, 0.0, 0.3355], ["Ga", 0.1667, 0.3333, 0.3355], ["Ga", 0.3333, 0.6667, 0.3355], ["Ga", 0.3333, 0.1667, 0.3355], ["Ga", 0.5, 0.5, 0.3355], ["Ga", 0.6667, 0.8333, 0.3355], ["Ga", 0.5, 0.0, 0.3355], ["Ga", 0.6667, 0.3333, 0.3355], ["Ga", 0.8333, 0.6667, 0.3355], ["Ga", 0.8333, 0.1667, 0.3355], ["N", 0.1667, 0.6667, 0.3234], ["N", 0.3333, 1.0, 0.3234], ["N", 0.1667, 0.1667, 0.3234], ["N", 0.3333, 0.5, 0.3234], ["N", 0.5, 0.8333, 0.3234], ["N", 0.5, 0.3333, 0.3234], ["N", 0.6667, 0.6667, 0.3234], ["N", 0.8333, 1.0, 0.3234], ["N", 0.6667, 0.1667, 0.3234], ["N", 0.8333, 0.5, 0.3234], ["N", 0.0, 0.8333, 0.3234], ["N", 1.0, 0.3333, 0.3234], ["H", 0.3333, 1.0, 0.304], ["H", 0.1667, 0.1667, 0.304], ["H", 0.3333, 0.5, 0.304], ["H", 0.5, 0.8333, 0.304], ["H", 0.6667, 0.6667, 0.304], ["H", 0.6667, 0.1667, 0.304], ["H", 0.8333, 0.5, 0.304], ["H", 0.0, 0.8333, 0.304], ["H", 1.0, 0.3333, 0.304], ["Ga", 0.9947, 0.5007, 0.9984], ["Ga", 0.1665, 0.8332, 0.9993], ["Ga", 0.0013, 0.998, 0.9959], ["Ga", 0.1645, 0.3293, 0.9986], ["Ga", 0.3281, 0.6632, 0.9963], ["Ga", 0.3323, 0.1663, 0.01], ["Ga", 0.4963, 0.4916, 0.9975], ["Ga", 0.663, 0.8436, 0.9962], ["Ga", 0.4964, 0.0176, 0.0012], ["Ga", 0.6417, 0.3099, 0.0005], ["Ga", 0.8254, 0.6635, 0.0053], ["Ga", 0.8288, 0.1686, 0.9979], ["N", 0.1633, 0.6648, 0.0114], ["N", 0.3263, 0.9965, 0.0152], ["N", 0.1617, 0.163, 0.0126], ["N", 0.3332, 0.4991, 0.0107], ["N", 0.4927, 0.8385, 0.0095], ["N", 0.4968, 0.3353, 0.0151], ["N", 0.66, 0.6709, 0.0102], ["N", 0.8351, 0.0018, 0.0098], ["N", 0.671, 0.1657, 0.0147], ["N", 0.8181, 0.4897, 0.0101], ["N", 0.9959, 0.8295, 0.0114], ["N", 0.9971, 0.3337, 0.0109], ["Ga", 0.1671, 0.6661, 0.0484], ["Ga", 0.333, 0.9972, 0.0513], ["Ga", 0.1627, 0.1665, 0.0499], ["Ga", 0.3331, 0.5, 0.048], ["Ga", 0.4986, 0.8334, 0.0478], ["Ga", 0.5024, 0.3364, 0.0512], ["Ga", 0.6636, 0.6678, 0.0488], ["Ga", 0.8333, 0.0004, 0.0476], ["Ga", 0.6681, 0.1662, 0.0504], ["Ga", 0.8322, 0.4971, 0.0491], ["Ga", 0.0016, 0.8352, 0.0491], ["Ga", 0.999, 0.3329, 0.0482], ["N", 0.0, 0.5, 0.0615], ["N", 0.1667, 0.8333, 0.0615], ["N", 0.0, 0.0, 0.0615], ["N", 0.1667, 0.3333, 0.0615], ["N", 0.3333, 0.6667, 0.0615], ["N", 0.3333, 0.1667, 0.0615], ["N", 0.5, 0.5, 0.0615], ["N", 0.6667, 0.8333, 0.0615], ["N", 0.5, 0.0, 0.0615], ["N", 0.6667, 0.3333, 0.0615], ["N", 0.8333, 0.6667, 0.0615], ["N", 0.8333, 0.1667, 0.0615], ["Ga", 0.0, 0.5, 0.0986], ["Ga", 0.1667, 0.8333, 0.0986], ["Ga", 0.0, 0.0, 0.0986], ["Ga", 0.1667, 0.3333, 0.0986], ["Ga", 0.3333, 0.6667, 0.0986], ["Ga", 0.3333, 0.1667, 0.0986], ["Ga", 0.5, 0.5, 0.0986], ["Ga", 0.6667, 0.8333, 0.0986], ["Ga", 0.5, 0.0, 0.0986], ["Ga", 0.6667, 0.3333, 0.0986], ["Ga", 0.8333, 0.6667, 0.0986], ["Ga", 0.8333, 0.1667, 0.0986], ["N", 0.1667, 0.6667, 0.1108], ["N", 0.3333, 1.0, 0.1108], ["N", 0.1667, 0.1667, 0.1108], ["N", 0.3333, 0.5, 0.1108], ["N", 0.5, 0.8333, 0.1108], ["N", 0.5, 0.3333, 0.1108], ["N", 0.6667, 0.6667, 0.1108], ["N", 0.8333, 1.0, 0.1108], ["N", 0.6667, 0.1667, 0.1108], ["N", 0.8333, 0.5, 0.1108], ["N", 0.0, 0.8333, 0.1108], ["N", 1.0, 0.3333, 0.1108], ["Ga", 0.1667, 0.6667, 0.148], ["Ga", 0.3333, 1.0, 0.148], ["Ga", 0.1667, 0.1667, 0.148], ["Ga", 0.3333, 0.5, 0.148], ["Ga", 0.5, 0.8333, 0.148], ["Ga", 0.5, 0.3333, 0.148], ["Ga", 0.6667, 0.6667, 0.148], ["Ga", 0.8333, 1.0, 0.148], ["Ga", 0.6667, 0.1667, 0.148], ["Ga", 0.8333, 0.5, 0.148], ["Ga", 0.0, 0.8333, 0.148], ["Ga", 1.0, 0.3333, 0.148], ["N", 0.0, 0.5, 0.1601], ["N", 0.1667, 0.8333, 0.1601], ["N", 0.0, 0.0, 0.1601], ["N", 0.1667, 0.3333, 0.1601], ["N", 0.3333, 0.6667, 0.1601], ["N", 0.3333, 0.1667, 0.1601], ["N", 0.5, 0.5, 0.1601], ["N", 0.6667, 0.8333, 0.1601], ["N", 0.5, 0.0, 0.1601], ["N", 0.6667, 0.3333, 0.1601], ["N", 0.8333, 0.6667, 0.1601], ["N", 0.8333, 0.1667, 0.1601], ["Ga", 0.0, 0.5, 0.1973], ["Ga", 0.1667, 0.8333, 0.1973], ["Ga", 0.0, 0.0, 0.1973], ["Ga", 0.1667, 0.3333, 0.1973], ["Ga", 0.3333, 0.6667, 0.1973], ["Ga", 0.3333, 0.1667, 0.1973], ["Ga", 0.5, 0.5, 0.1973], ["Ga", 0.6667, 0.8333, 0.1973], ["Ga", 0.5, 0.0, 0.1973], ["Ga", 0.6667, 0.3333, 0.1973], ["Ga", 0.8333, 0.6667, 0.1973], ["Ga", 0.8333, 0.1667, 0.1973], ["N", 0.1667, 0.6667, 0.2094], ["N", 0.3333, 1.0, 0.2094], ["N", 0.1667, 0.1667, 0.2094], ["N", 0.3333, 0.5, 0.2094], ["N", 0.5, 0.8333, 0.2094], ["N", 0.5, 0.3333, 0.2094], ["N", 0.6667, 0.6667, 0.2094], ["N", 0.8333, 1.0, 0.2094], ["N", 0.6667, 0.1667, 0.2094], ["N", 0.8333, 0.5, 0.2094], ["N", 0.0, 0.8333, 0.2094], ["N", 1.0, 0.3333, 0.2094], ["H", 0.3333, 1.0, 0.2288], ["H", 0.1667, 0.1667, 0.2288], ["H", 0.3333, 0.5, 0.2288], ["H", 0.5, 0.8333, 0.2288], ["H", 0.6667, 0.6667, 0.2288], ["H", 0.6667, 0.1667, 0.2288], ["H", 0.8333, 0.5, 0.2288], ["H", 0.0, 0.8333, 0.2288], ["H", 1.0, 0.3333, 0.2288], ["O", 0.3979, 0.9365, 0.8013], ["O", 0.4137, 0.4597, 0.84], ["Zn", 0.3619, 0.5442, 0.8666], ["Zn", 0.651, 0.0065, 0.579], ["Zn", 0.8867, 0.6109, 0.8843], ["Ba", 0.6182, 0.413, 0.8512], ["Ba", 0.8612, 0.7356, 0.8025], ["O", 0.0358, 0.005, 0.9625], ["O", 0.8496, 0.2504, 0.6603], ["Zn", 0.1261, 0.1738, 0.5856], ["Zn", 0.8882, 0.7342, 0.6272], ["Ba", 0.4554, 0.3997, 0.7759], ["O", 0.0315, 0.121, 0.6187], ["Ba", 0.1592, 0.241, 0.8332], ["O", 0.314, 0.1885, 0.5717], ["Zn", 0.3796, 0.3859, 0.586], ["O", 0.8862, 0.5631, 0.62], ["Zn", 0.1123, 0.6484, 0.7723], ["Ba", 0.7274, 0.8011, 0.8731], ["O", 0.1405, 0.5049, 0.6182], ["O", 0.8559, 0.9666, 0.797], ["O", 0.9044, 0.2162, 0.8361], ["O", 0.9379, 0.1071, 0.7457], ["O", 0.0804, 0.8769, 0.615], ["O", 0.1915, 0.2349, 0.7844], ["Zn", 0.077, 0.8347, 0.858], ["O", 0.6019, 0.1666, 0.8515], ["O", 0.159, 0.5483, 0.7959], ["O", 0.2875, 0.6267, 0.6749], ["O", 0.214, 0.0096, 0.6631], ["Zn", 0.468, 0.415, 0.6502], ["O", 0.1498, 0.9779, 0.8346], ["Ba", 0.0851, 0.3827, 0.7546], ["O", 0.0384, 0.3996, 0.9203], ["Ba", 0.8903, 0.6615, 0.73], ["Ba", 0.1579, 0.7143, 0.6428], ["O", 0.4637, 0.9879, 0.9288], ["O", 0.0852, 0.7527, 0.888], ["Zn", 0.4604, 0.6676, 0.6881], ["Zn", 0.5897, 0.251, 0.7242], ["O", 0.5377, 0.5168, 0.5673], ["O", 0.2301, 0.6621, 0.7392], ["Ba", 0.9686, 0.4717, 0.8282], ["Zn", 0.7879, 0.2024, 0.8668], ["O", 0.0267, 0.6581, 0.6898], ["Ba", 0.3939, 0.0972, 0.6134], ["O", 0.5239, 0.4527, 0.9653], ["O", 0.8193, 0.1705, 0.5669], ["O", 0.168, 0.4738, 0.8588], ["Ba", 0.5315, 0.6296, 0.9355], ["Zn", 0.615, 0.9607, 0.6982], ["Ba", 0.3093, 0.1179, 0.9488], ["Zn", 0.7339, 0.7833, 0.6635], ["O", 0.1863, 0.3518, 0.5687], ["O", 0.3706, 0.8626, 0.6162], ["O", 0.7655, 0.058, 0.8905], ["Zn", 0.7372, 0.3834, 0.7753], ["O", 0.995, 0.5152, 0.9638], ["O", 0.6582, 0.4431, 0.7106], ["Zn", 0.1348, 0.4582, 0.9527], ["Zn", 0.0425, 0.8791, 0.5802], ["Zn", 0.6871, 0.6862, 0.5813], ["O", 0.5722, 0.6035, 0.6689], ["O", 0.7488, 0.7752, 0.6148], ["Ba", 0.4782, 0.7106, 0.6221], ["O", 0.0515, 0.3782, 0.7044], ["O", 0.6677, 0.8432, 0.568], ["Zn", 0.792, 0.0373, 0.8234], ["Zn", 0.0758, 0.0061, 0.6404], ["O", 0.5257, 0.2723, 0.6504], ["Ba", 0.1591, 0.1672, 0.7165], ["Zn", 0.6004, 0.0052, 0.9515], ["Zn", 0.1531, 0.5918, 0.7033], ["Ba", 0.4059, 0.6857, 0.8118], ["O", 0.6989, 0.4644, 0.8041], ["O", 0.5755, 0.2391, 0.7605], ["O", 0.6498, 0.8627, 0.9615], ["O", 0.526, 0.6841, 0.7721], ["O", 0.9224, 0.8355, 0.6614], ["O", 0.1585, 0.8132, 0.5664], ["Zn", 0.8672, 0.2519, 0.6988], ["Zn", 0.0809, 0.8608, 0.6867], ["O", 0.2183, 0.8831, 0.967], ["Zn", 0.2241, 0.9228, 0.808], ["O", 0.5385, 0.7933, 0.7174], ["O", 0.6442, 0.8965, 0.6662], ["O", 0.8559, 0.6914, 0.5673], ["O", 0.8626, 0.4118, 0.8776], ["Ba", 0.884, 0.3131, 0.6068], ["O", 0.3386, 0.3287, 0.6796], ["O", 0.7172, 0.0307, 0.6138], ["Zn", 0.0512, 0.4401, 0.8863], ["O", 0.4749, 0.6919, 0.8878], ["O", 0.3673, 0.4535, 0.7323], ["O", 0.1489, 0.3038, 0.9643], ["O", 0.3798, 0.4297, 0.6204], ["O", 0.102, 0.8141, 0.7803], ["Ba", 0.2043, 0.7417, 0.9316], ["O", 0.686, 0.1397, 0.7116], ["O", 0.396, 0.1459, 0.7127], ["O", 0.4878, 0.0093, 0.5673], ["O", 0.3382, 0.6711, 0.5678], ["O", 0.3141, 0.6309, 0.9615], ["O", 0.0878, 0.9116, 0.7211], ["O", 0.9856, 0.005, 0.568], ["Ba", 0.5001, 0.9448, 0.8844], ["Zn", 0.5306, 0.0358, 0.8258], ["Zn", 0.739, 0.0688, 0.6488], ["Ba", 0.7935, 0.3733, 0.9337], ["Ba", 0.7713, 0.4459, 0.6668], ["Zn", 0.8505, 0.9722, 0.6023], ["O", 0.7834, 0.1681, 0.9634], ["Ba", 0.6868, 0.9547, 0.7585], ["Zn", 0.4073, 0.6437, 0.7425], ["Zn", 0.4799, 0.4327, 0.7065], ["Zn", 0.3291, 0.8308, 0.5812], ["Zn", 0.951, 0.6096, 0.5855], ["Zn", 0.0126, 0.0897, 0.7772], ["O", 0.7205, 0.5936, 0.898], ["O", 0.5215, 0.1655, 0.9764], ["O", 0.8814, 0.6851, 0.8479], ["Ba", 0.3099, 0.9474, 0.745], ["Ba", 0.1519, 0.364, 0.6551], ["O", 0.9182, 0.4997, 0.7617], ["Zn", 0.181, 0.5151, 0.5836], ["Ba", 0.9403, 0.1184, 0.9347], ["O", 0.0012, 0.4935, 0.5676], ["O", 0.6112, 0.9092, 0.8344], ["Zn", 0.3849, 0.1693, 0.677]]}, "structure_after_r2scan": {"lattice_angstrom": [[9.567, 5.524, 0.0], [-9.567, 5.524, 0.0], [0.0, 0.0, 52.662]], "sites_fractional": [["Ga", 0.0039, 0.4993, 0.5333], ["Ga", 0.1701, 0.8328, 0.5317], ["Ga", 0.9954, 0.9993, 0.533], ["Ga", 0.1699, 0.3342, 0.5338], ["Ga", 0.3365, 0.6662, 0.5328], ["Ga", 0.3291, 0.1657, 0.5361], ["Ga", 0.5057, 0.5041, 0.533], ["Ga", 0.6673, 0.8356, 0.533], ["Ga", 0.4982, 0.0018, 0.5331], ["Ga", 0.666, 0.3325, 0.5264], ["Ga", 0.8376, 0.6696, 0.5321], ["Ga", 0.8362, 0.1688, 0.5334], ["N", 0.1681, 0.6647, 0.5201], ["N", 0.3343, 0.0054, 0.521], ["N", 0.1657, 0.1658, 0.5216], ["N", 0.337, 0.4993, 0.5208], ["N", 0.5005, 0.8356, 0.5206], ["N", 0.497, 0.331, 0.5213], ["N", 0.6711, 0.6697, 0.5204], ["N", 0.8329, 0.0013, 0.5202], ["N", 0.6671, 0.1664, 0.5201], ["N", 0.8356, 0.5004, 0.5209], ["N", 0.0027, 0.8357, 0.5204], ["N", 0.0037, 0.334, 0.5209], ["Ga", 0.1673, 0.6664, 0.4835], ["Ga", 0.3337, 0.0016, 0.484], ["Ga", 0.1666, 0.1666, 0.4843], ["Ga", 0.3332, 0.4998, 0.4838], ["Ga", 0.5, 0.8334, 0.4838], ["Ga", 0.4969, 0.3324, 0.4834], ["Ga", 0.6672, 0.6676, 0.4836], ["Ga", 0.8334, 0.9999, 0.4836], ["Ga", 0.6667, 0.1644, 0.4829], ["Ga", 0.8357, 0.5019, 0.4829], ["Ga", 0.0008, 0.8345, 0.4835], ["Ga", 0.0009, 0.3332, 0.4839], ["N", 0.0, 0.5, 0.4713], ["N", 0.1667, 0.8333, 0.4713], ["N", 0.0, 0.0, 0.4713], ["N", 0.1667, 0.3333, 0.4713], ["N", 0.3333, 0.6667, 0.4713], ["N", 0.3333, 0.1667, 0.4713], ["N", 0.5, 0.5, 0.4713], ["N", 0.6667, 0.8333, 0.4713], ["N", 0.5, 0.0, 0.4713], ["N", 0.6667, 0.3333, 0.4713], ["N", 0.8333, 0.6667, 0.4713], ["N", 0.8333, 0.1667, 0.4713], ["Ga", 0.0, 0.5, 0.4342], ["Ga", 0.1667, 0.8333, 0.4342], ["Ga", 0.0, 0.0, 0.4342], ["Ga", 0.1667, 0.3333, 0.4342], ["Ga", 0.3333, 0.6667, 0.4342], ["Ga", 0.3333, 0.1667, 0.4342], ["Ga", 0.5, 0.5, 0.4342], ["Ga", 0.6667, 0.8333, 0.4342], ["Ga", 0.5, 0.0, 0.4342], ["Ga", 0.6667, 0.3333, 0.4342], ["Ga", 0.8333, 0.6667, 0.4342], ["Ga", 0.8333, 0.1667, 0.4342], ["N", 0.1667, 0.6667, 0.422], ["N", 0.3333, 1.0, 0.422], ["N", 0.1667, 0.1667, 0.422], ["N", 0.3333, 0.5, 0.422], ["N", 0.5, 0.8333, 0.422], ["N", 0.5, 0.3333, 0.422], ["N", 0.6667, 0.6667, 0.422], ["N", 0.8333, 1.0, 0.422], ["N", 0.6667, 0.1667, 0.422], ["N", 0.8333, 0.5, 0.422], ["N", 0.0, 0.8333, 0.422], ["N", 1.0, 0.3333, 0.422], ["Ga", 0.1667, 0.6667, 0.3848], ["Ga", 0.3333, 1.0, 0.3848], ["Ga", 0.1667, 0.1667, 0.3848], ["Ga", 0.3333, 0.5, 0.3848], ["Ga", 0.5, 0.8333, 0.3848], ["Ga", 0.5, 0.3333, 0.3848], ["Ga", 0.6667, 0.6667, 0.3848], ["Ga", 0.8333, 1.0, 0.3848], ["Ga", 0.6667, 0.1667, 0.3848], ["Ga", 0.8333, 0.5, 0.3848], ["Ga", 0.0, 0.8333, 0.3848], ["Ga", 1.0, 0.3333, 0.3848], ["N", 0.0, 0.5, 0.3727], ["N", 0.1667, 0.8333, 0.3727], ["N", 0.0, 0.0, 0.3727], ["N", 0.1667, 0.3333, 0.3727], ["N", 0.3333, 0.6667, 0.3727], ["N", 0.3333, 0.1667, 0.3727], ["N", 0.5, 0.5, 0.3727], ["N", 0.6667, 0.8333, 0.3727], ["N", 0.5, 0.0, 0.3727], ["N", 0.6667, 0.3333, 0.3727], ["N", 0.8333, 0.6667, 0.3727], ["N", 0.8333, 0.1667, 0.3727], ["Ga", 0.0, 0.5, 0.3355], ["Ga", 0.1667, 0.8333, 0.3355], ["Ga", 0.0, 0.0, 0.3355], ["Ga", 0.1667, 0.3333, 0.3355], ["Ga", 0.3333, 0.6667, 0.3355], ["Ga", 0.3333, 0.1667, 0.3355], ["Ga", 0.5, 0.5, 0.3355], ["Ga", 0.6667, 0.8333, 0.3355], ["Ga", 0.5, 0.0, 0.3355], ["Ga", 0.6667, 0.3333, 0.3355], ["Ga", 0.8333, 0.6667, 0.3355], ["Ga", 0.8333, 0.1667, 0.3355], ["N", 0.1667, 0.6667, 0.3234], ["N", 0.3333, 1.0, 0.3234], ["N", 0.1667, 0.1667, 0.3234], ["N", 0.3333, 0.5, 0.3234], ["N", 0.5, 0.8333, 0.3234], ["N", 0.5, 0.3333, 0.3234], ["N", 0.6667, 0.6667, 0.3234], ["N", 0.8333, 1.0, 0.3234], ["N", 0.6667, 0.1667, 0.3234], ["N", 0.8333, 0.5, 0.3234], ["N", 0.0, 0.8333, 0.3234], ["N", 1.0, 0.3333, 0.3234], ["H", 0.3333, 1.0, 0.304], ["H", 0.1667, 0.1667, 0.304], ["H", 0.3333, 0.5, 0.304], ["H", 0.5, 0.8333, 0.304], ["H", 0.6667, 0.6667, 0.304], ["H", 0.6667, 0.1667, 0.304], ["H", 0.8333, 0.5, 0.304], ["H", 0.0, 0.8333, 0.304], ["H", 1.0, 0.3333, 0.304], ["Ga", 0.9977, 0.4991, 0.9988], ["Ga", 0.1648, 0.8287, 0.9996], ["Ga", 0.0033, 0.9975, 0.9964], ["Ga", 0.1705, 0.3264, 0.9988], ["Ga", 0.3316, 0.6633, 0.9974], ["Ga", 0.3425, 0.1639, 0.0052], ["Ga", 0.5075, 0.4966, 0.0005], ["Ga", 0.6667, 0.8438, 0.9973], ["Ga", 0.4928, 0.0166, 0.0018], ["Ga", 0.6386, 0.3259, 0.9985], ["Ga", 0.8239, 0.661, 0.004], ["Ga", 0.826, 0.1692, 0.9981], ["N", 0.1656, 0.6625, 0.0118], ["N", 0.3221, 0.99, 0.0155], ["N", 0.169, 0.1607, 0.0118], ["N", 0.3377, 0.4994, 0.011], ["N", 0.4962, 0.8408, 0.0097], ["N", 0.4942, 0.3357, 0.0164], ["N", 0.6648, 0.6761, 0.0119], ["N", 0.8369, 0.0048, 0.0101], ["N", 0.6672, 0.1737, 0.0129], ["N", 0.823, 0.4918, 0.0104], ["N", 0.995, 0.8274, 0.0112], ["N", 0.0004, 0.331, 0.0106], ["Ga", 0.1673, 0.6663, 0.0486], ["Ga", 0.3321, 0.9982, 0.0512], ["Ga", 0.1661, 0.166, 0.049], ["Ga", 0.3337, 0.4997, 0.0483], ["Ga", 0.4989, 0.8339, 0.048], ["Ga", 0.5004, 0.3342, 0.0516], ["Ga", 0.6653, 0.6685, 0.0494], ["Ga", 0.8342, 0.001, 0.0477], ["Ga", 0.6678, 0.1679, 0.0493], ["Ga", 0.832, 0.4972, 0.0488], ["Ga", 0.0011, 0.8345, 0.0489], ["Ga", 0.9998, 0.3326, 0.0481], ["N", 0.0, 0.5, 0.0615], ["N", 0.1667, 0.8333, 0.0615], ["N", 0.0, 0.0, 0.0615], ["N", 0.1667, 0.3333, 0.0615], ["N", 0.3333, 0.6667, 0.0615], ["N", 0.3333, 0.1667, 0.0615], ["N", 0.5, 0.5, 0.0615], ["N", 0.6667, 0.8333, 0.0615], ["N", 0.5, 0.0, 0.0615], ["N", 0.6667, 0.3333, 0.0615], ["N", 0.8333, 0.6667, 0.0615], ["N", 0.8333, 0.1667, 0.0615], ["Ga", 0.0, 0.5, 0.0986], ["Ga", 0.1667, 0.8333, 0.0986], ["Ga", 0.0, 0.0, 0.0986], ["Ga", 0.1667, 0.3333, 0.0986], ["Ga", 0.3333, 0.6667, 0.0986], ["Ga", 0.3333, 0.1667, 0.0986], ["Ga", 0.5, 0.5, 0.0986], ["Ga", 0.6667, 0.8333, 0.0986], ["Ga", 0.5, 0.0, 0.0986], ["Ga", 0.6667, 0.3333, 0.0986], ["Ga", 0.8333, 0.6667, 0.0986], ["Ga", 0.8333, 0.1667, 0.0986], ["N", 0.1667, 0.6667, 0.1108], ["N", 0.3333, 1.0, 0.1108], ["N", 0.1667, 0.1667, 0.1108], ["N", 0.3333, 0.5, 0.1108], ["N", 0.5, 0.8333, 0.1108], ["N", 0.5, 0.3333, 0.1108], ["N", 0.6667, 0.6667, 0.1108], ["N", 0.8333, 1.0, 0.1108], ["N", 0.6667, 0.1667, 0.1108], ["N", 0.8333, 0.5, 0.1108], ["N", 0.0, 0.8333, 0.1108], ["N", 1.0, 0.3333, 0.1108], ["Ga", 0.1667, 0.6667, 0.148], ["Ga", 0.3333, 1.0, 0.148], ["Ga", 0.1667, 0.1667, 0.148], ["Ga", 0.3333, 0.5, 0.148], ["Ga", 0.5, 0.8333, 0.148], ["Ga", 0.5, 0.3333, 0.148], ["Ga", 0.6667, 0.6667, 0.148], ["Ga", 0.8333, 1.0, 0.148], ["Ga", 0.6667, 0.1667, 0.148], ["Ga", 0.8333, 0.5, 0.148], ["Ga", 0.0, 0.8333, 0.148], ["Ga", 1.0, 0.3333, 0.148], ["N", 0.0, 0.5, 0.1601], ["N", 0.1667, 0.8333, 0.1601], ["N", 0.0, 0.0, 0.1601], ["N", 0.1667, 0.3333, 0.1601], ["N", 0.3333, 0.6667, 0.1601], ["N", 0.3333, 0.1667, 0.1601], ["N", 0.5, 0.5, 0.1601], ["N", 0.6667, 0.8333, 0.1601], ["N", 0.5, 0.0, 0.1601], ["N", 0.6667, 0.3333, 0.1601], ["N", 0.8333, 0.6667, 0.1601], ["N", 0.8333, 0.1667, 0.1601], ["Ga", 0.0, 0.5, 0.1973], ["Ga", 0.1667, 0.8333, 0.1973], ["Ga", 0.0, 0.0, 0.1973], ["Ga", 0.1667, 0.3333, 0.1973], ["Ga", 0.3333, 0.6667, 0.1973], ["Ga", 0.3333, 0.1667, 0.1973], ["Ga", 0.5, 0.5, 0.1973], ["Ga", 0.6667, 0.8333, 0.1973], ["Ga", 0.5, 0.0, 0.1973], ["Ga", 0.6667, 0.3333, 0.1973], ["Ga", 0.8333, 0.6667, 0.1973], ["Ga", 0.8333, 0.1667, 0.1973], ["N", 0.1667, 0.6667, 0.2094], ["N", 0.3333, 1.0, 0.2094], ["N", 0.1667, 0.1667, 0.2094], ["N", 0.3333, 0.5, 0.2094], ["N", 0.5, 0.8333, 0.2094], ["N", 0.5, 0.3333, 0.2094], ["N", 0.6667, 0.6667, 0.2094], ["N", 0.8333, 1.0, 0.2094], ["N", 0.6667, 0.1667, 0.2094], ["N", 0.8333, 0.5, 0.2094], ["N", 0.0, 0.8333, 0.2094], ["N", 1.0, 0.3333, 0.2094], ["H", 0.3333, 1.0, 0.2288], ["H", 0.1667, 0.1667, 0.2288], ["H", 0.3333, 0.5, 0.2288], ["H", 0.5, 0.8333, 0.2288], ["H", 0.6667, 0.6667, 0.2288], ["H", 0.6667, 0.1667, 0.2288], ["H", 0.8333, 0.5, 0.2288], ["H", 0.0, 0.8333, 0.2288], ["H", 1.0, 0.3333, 0.2288], ["O", 0.4339, 0.9059, 0.8025], ["O", 0.4491, 0.4409, 0.8431], ["Zn", 0.3932, 0.5241, 0.8689], ["Zn", 0.6543, 0.9965, 0.5799], ["Zn", 0.9221, 0.5892, 0.8824], ["Ba", 0.6503, 0.3863, 0.8498], ["Ba", 0.891, 0.7149, 0.8025], ["O", 0.0314, 0.9992, 0.9626], ["O", 0.8661, 0.2283, 0.6608], ["Zn", 0.1307, 0.1604, 0.5857], ["Zn", 0.8765, 0.7053, 0.6286], ["Ba", 0.4842, 0.377, 0.7722], ["O", 0.0411, 0.0998, 0.6193], ["Ba", 0.1995, 0.2245, 0.8319], ["O", 0.3177, 0.1837, 0.5716], ["Zn", 0.3813, 0.3781, 0.5865], ["O", 0.8707, 0.5309, 0.6214], ["Zn", 0.1439, 0.6178, 0.7739], ["Ba", 0.753, 0.7685, 0.8768], ["O", 0.1439, 0.4857, 0.6187], ["O", 0.8827, 0.9433, 0.7968], ["O", 0.9406, 0.187, 0.8378], ["O", 0.9629, 0.0808, 0.7456], ["O", 0.0671, 0.8427, 0.6155], ["O", 0.2234, 0.2061, 0.7828], ["Zn", 0.1071, 0.8199, 0.8566], ["O", 0.6329, 0.139, 0.8523], ["O", 0.1988, 0.5151, 0.7955], ["O", 0.3006, 0.6105, 0.6735], ["O", 0.213, 0.9825, 0.6645], ["Zn", 0.4753, 0.3889, 0.65], ["O", 0.1901, 0.9658, 0.8338], ["Ba", 0.1157, 0.3554, 0.7535], ["O", 0.0579, 0.4109, 0.9205], ["Ba", 0.9144, 0.6179, 0.732], ["Ba", 0.1574, 0.6934, 0.6423], ["O", 0.4695, 0.9738, 0.9289], ["O", 0.1201, 0.7356, 0.8861], ["Zn", 0.4656, 0.6519, 0.6901], ["Zn", 0.6036, 0.2247, 0.7245], ["O", 0.5371, 0.5077, 0.5672], ["O", 0.2436, 0.6331, 0.7389], ["Ba", 0.0034, 0.4394, 0.8267], ["Zn", 0.8197, 0.1789, 0.8677], ["O", 0.0344, 0.6249, 0.6895], ["Ba", 0.3926, 0.0818, 0.6122], ["O", 0.5982, 0.475, 0.9718], ["O", 0.8183, 0.1637, 0.5672], ["O", 0.202, 0.4582, 0.8594], ["Ba", 0.532, 0.6114, 0.9401], ["Zn", 0.6276, 0.9482, 0.6987], ["Ba", 0.287, 0.0795, 0.9454], ["Zn", 0.738, 0.7554, 0.668], ["O", 0.1844, 0.3409, 0.5694], ["O", 0.3735, 0.8493, 0.6164], ["O", 0.7899, 0.0354, 0.8924], ["Zn", 0.7594, 0.3522, 0.7763], ["O", 0.0045, 0.5099, 0.9642], ["O", 0.6705, 0.4184, 0.7124], ["Zn", 0.144, 0.4536, 0.9539], ["Zn", 0.037, 0.8583, 0.5807], ["Zn", 0.6841, 0.6765, 0.5813], ["O", 0.5766, 0.5759, 0.6732], ["O", 0.7476, 0.7565, 0.6148], ["Ba", 0.4834, 0.7009, 0.6254], ["O", 0.0755, 0.3563, 0.704], ["O", 0.6689, 0.8346, 0.5678], ["Zn", 0.8247, 0.0073, 0.8252], ["Zn", 0.0765, 0.9772, 0.6412], ["O", 0.5341, 0.2472, 0.6493], ["Ba", 0.1763, 0.1295, 0.7159], ["Zn", 0.6061, 0.9887, 0.9511], ["Zn", 0.1683, 0.567, 0.7026], ["Ba", 0.4431, 0.6609, 0.8125], ["O", 0.7223, 0.4462, 0.803], ["O", 0.5976, 0.2108, 0.761], ["O", 0.6551, 0.8507, 0.9622], ["O", 0.557, 0.6698, 0.7714], ["O", 0.9238, 0.8059, 0.663], ["O", 0.1756, 0.8273, 0.5661], ["Zn", 0.8908, 0.2322, 0.6988], ["Zn", 0.0844, 0.8274, 0.6877], ["O", 0.2088, 0.8639, 0.9665], ["Zn", 0.2619, 0.8991, 0.8082], ["O", 0.5414, 0.7832, 0.7184], ["O", 0.655, 0.8751, 0.6675], ["O", 0.8547, 0.6785, 0.5675], ["O", 0.8928, 0.391, 0.8746], ["Ba", 0.8921, 0.2944, 0.608], ["O", 0.3516, 0.2986, 0.6798], ["O", 0.7246, 0.0133, 0.6142], ["Zn", 0.0821, 0.4326, 0.8861], ["O", 0.5007, 0.6663, 0.8919], ["O", 0.3888, 0.4405, 0.7313], ["O", 0.1742, 0.3073, 0.9642], ["O", 0.392, 0.4199, 0.6213], ["O", 0.1337, 0.7815, 0.7822], ["Ba", 0.2146, 0.726, 0.9314], ["O", 0.7122, 0.1261, 0.7126], ["O", 0.4161, 0.105, 0.7112], ["O", 0.4931, 0.0035, 0.568], ["O", 0.3368, 0.6607, 0.5676], ["O", 0.3252, 0.628, 0.9628], ["O", 0.1006, 0.8733, 0.7227], ["O", 0.9867, 0.9922, 0.5687], ["Ba", 0.5265, 0.9205, 0.8855], ["Zn", 0.5669, 0.0063, 0.8269], ["Zn", 0.7514, 0.0465, 0.6494], ["Ba", 0.806, 0.3902, 0.9326], ["Ba", 0.7762, 0.4148, 0.668], ["Zn", 0.8565, 0.954, 0.6028], ["O", 0.7763, 0.161, 0.9634], ["Ba", 0.7111, 0.9406, 0.7592], ["Zn", 0.428, 0.6267, 0.7436], ["Zn", 0.5002, 0.4231, 0.7045], ["Zn", 0.3326, 0.8206, 0.5813], ["Zn", 0.9216, 0.5767, 0.587], ["Zn", 0.0409, 0.0637, 0.7769], ["O", 0.7595, 0.5565, 0.9006], ["O", 0.4796, 0.1635, 0.9787], ["O", 0.9059, 0.6747, 0.8488], ["Ba", 0.3299, 0.9097, 0.7437], ["Ba", 0.1665, 0.3442, 0.6552], ["O", 0.9468, 0.4624, 0.7654], ["Zn", 0.1812, 0.5076, 0.5839], ["Ba", 0.9457, 0.1229, 0.9353], ["O", 0.0011, 0.4894, 0.5682], ["O", 0.6455, 0.8792, 0.8376], ["Zn", 0.3973, 0.1401, 0.6763]]}, "definitions": "The barrier for holes is the channel's valence edge less the insulator's, and that for electrons is the insulator's conduction edge less the channel's. By our own rule, the glass's valence edge passes over one filled level for every 20 anions, which in oxides usually puts it 0.2 to 0.7 eV under the highest, and with nitrogen can put it further. Its conduction edge passes over up to as many empty levels that are spread over fewer than ten atoms.", "run_times": ["r²SCAN and HSE06 on the channel's crystal (4 atoms): 11 s on 16 vCPUs (Intel Xeon).", "melt, quench and vibrations of the glass with PET-MAD, 6 runs (114 atoms): 1,185 to 1,468 s each on 4 vCPUs (AMD EPYC, Intel Xeon).", "r²SCAN relaxation of the glass in the DFT code, 6 runs (114 atoms): 325 to 1,140 s each on 16 vCPUs (Intel Xeon).", "levels of the glass in the DFT code, once with HSE06 and twice with dielectric-dependent PBE0, 6 runs (114 atoms): 638 to 1,813 s each on 16 vCPUs (Intel Xeon).", "melt and quench of the insulator on the channel with PET-MAD, 10 runs (297 atoms): 669 to 1,508 s each on 16 vCPUs (AMD EPYC, Intel Xeon).", "r²SCAN relaxation of the stack in the DFT code, 10 runs (387 atoms): 534 to 1,315 s each on 16 vCPUs (Intel Xeon)."]}